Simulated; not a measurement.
{"formula": "Mn3Ru4Ga", "space_group": "Pmmm", "property": "orbital make-up of the electronic states", "method": {"name": "r²SCAN, with Löwdin's projections of the states", "program": "our DFT code", "known_error": "In our tests on 61 crystals, our DFT code and VASP agreed within 0.05 eV on a centre and 1 point on a share nine times in ten, but another choice of orbitals often changes a share by 10 to 60% of itself, and typically moves a centre by 0.1 eV, or by 0.3 for an early metal's d and 0.7 for a metal's p."}, "notes": ["Our DFT code projects the states on free atoms' orbitals, made orthogonal by Löwdin's method, and our own script averages over energy, so counts and shares are approximate.", "A shell's centre is the mean energy of the middle 80% of its filled states, over all its element's atoms, and its marks are the means around their 10% and 90% points. Its count includes its share of the bonds, so a formally empty shell has one too.", "Energies are from the Fermi level, and states are counted down to −12 eV, or −17 for Ga 4s and Ga 4p. A shell may have gaps between its marks, so its centre is a mean and needn't be a level. Weight in a distant band can pull a mark far out, and the centre too.", "Densities of states are of both spins, and are converged to about 5%, except beside narrow peaks and in dips. Those at the Fermi level are averaged over about 0.1 eV, so beside a steep edge they take in its tail.", "The rest of the states lies in shells that aren't named, such as most elements' outer s, or in no orbital, as between the atoms. Most metals' empty p shells aren't projected on, so their neighbours' counts and shares take in part of that weight.", "The remaining notes are on the crystal's structure and ground state.", "r²SCAN can give a metal moments that are too large, or that the real one lacks, and can choose the wrong order.", "r²SCAN's large moments on Mn made several metals' volumes over 5% too large in our tests."], "values": {"filled_shells": {"Mn 3d": {"electrons_per_atom": 5.5, "centre_eV": -2.89, "lower_mark_eV": -4.7, "upper_mark_eV": -1.0}, "Ru 4d": {"electrons_per_atom": 7.4, "centre_eV": -2.57, "lower_mark_eV": -4.8, "upper_mark_eV": -0.7}, "Ga 4s": {"electrons_per_atom": 1.1, "centre_eV": -7.37, "lower_mark_eV": -9.2, "upper_mark_eV": -2.8}, "Ga 4p": {"electrons_per_atom": 2.3, "centre_eV": -3.71, "lower_mark_eV": -6.5, "upper_mark_eV": -0.9}}, "states_at_the_fermi_level_per_eV_per_atom": 0.57, "mean_states_per_eV_per_atom_in_ranges_from_the_fermi_level": {"−1.5 to 0 eV": 1.14, "−0.3 to 0 eV": 0.61, "0 to 0.3 eV": 0.56, "0 to 1.5 eV": 0.6}, "shares_at_the_fermi_level_percent": {"Ru 4d": 62, "Mn 3d": 23, "Ga 4p": 4, "Ga 4s": 1, "the rest": 11}, "states_at_the_fermi_level_per_eV_per_atom_of_its_element": {"Mn 3d": 0.35, "Ru 4d": 0.7, "Ga 4s": 0.024, "Ga 4p": 0.16}}, "structure": {"cell": {"a": 3.03, "b": 4.2, "c": 8.412}, "sites": [["Mn", "1a", 0, 0, 0], ["Mn", "2r", 0, 0.5, 0.2497], ["Ru", "1f", 0.5, 0.5, 0], ["Ru", "1h", 0.5, 0.5, 0.5], ["Ru", "2s", 0.5, 0, 0.2454], ["Ga", "1c", 0, 0, 0.5]], "relaxed_in": "r²SCAN", "starting_structure": "a calculated one from the Alexandria database"}, "ground_state": {"method": "r²SCAN", "program": "our DFT code", "energy_above_hull_meV_per_atom": 26, "magnetic_order": "ferrimagnetic"}, "notes_on_the_results": {"notes": ["Within 1.5 eV of the Fermi level the density of states, per eV and atom and averaged over about 0.1 eV, is highest (1.69) at −1.15 eV. Within 1.5 eV of the Fermi level it is lowest (0.43) at +1.30 eV."]}, "run_times": {"this_property": ["Our DFT code, r²SCAN single point with density of states (8 atoms, 540 k-points, 2,816-point k-mesh for the density of states, spin-polarised): 55 s on 16 vCPUs (AMD EPYC)."]}}